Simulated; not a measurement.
{"formula": "Sr3(AsO4)2", "space_group": "P2_1/c", "property": "refractive index and optical absorption", "method": {"name": "r²SCAN by independent particles, moved to HSE06's gap, without excitons, local fields, phonons or spin–orbit coupling", "program": "dft", "known_error": "In our tests on 54 crystals with direct gaps over 1.2 eV, it missed the refractive index measured below the gap by 3% on average, while Abbe numbers were about a quarter too high, and absorption near the edge was often only half the measured."}, "notes": ["The remaining notes are on the crystal's structure and ground state.", "The gap in r²SCAN is typically 20 to 30% too narrow, by our tests."], "caution": "The crystal's structure or ground state is in some doubt; see the notes after the results.", "structure": {"cell": {"a": 5.924, "b": 10.481, "c": 9.447, "beta": 128.99}, "sites": [["Sr", "2a", 0, 0, 0], ["Sr", "4e", 0.161, 0.141, 0.6776], ["As", "4e", 0.3178, 0.6918, 0.3196], ["O", "4e", 0.0825, 0.5918, 0.1457], ["O", "4e", 0.2057, 0.6548, 0.7689], ["O", "4e", 0.3323, 0.6494, 0.499], ["O", "4e", 0.3537, 0.1737, 0.1264]], "relaxed_in": "r²SCAN", "starting_structure": "a calculated one from the Alexandria database"}, "values": {"refractive_index_at_long_wavelengths": 1.63, "electronic_permittivity": 2.66, "refractive_index_at_589_nm": 1.65, "refractive_index_at_589_nm_by_polarisation": {"nearly perpendicular to the ab plane": 1.63, "at 8° from a": 1.65, "along b": 1.66}, "birefringence_at_long_wavelengths": 0.029, "birefringence_at_589_nm": 0.03, "abbe_number": 55, "onset_of_direct_absorption_at_1_per_μm_eV": 6.23, "onset_above_band_gap_eV": 0.49, "onset_of_direct_absorption_at_10_per_μm_eV": 6.84, "direct_absorption_at_589_nm_per_μm": 0, "efficiency_of_an_ideal_solar_cell_0.5_μm_thick_by_direct_absorption_percent": 0.0}, "ground_state": {"method": "r²SCAN", "program": "dft", "energy_above_hull_meV_per_atom": 73, "magnetic_order": "none"}, "notes_on_the_results": {"notes": ["Every transition is moved up by 1.15 eV, which makes the least direct gap 5.76 eV, as in HSE06. The band gap in HSE06 is 5.74 eV, and without phonons nothing is absorbed between the two.", "The transition across r²SCAN's least direct gap, at Γ, is weak: its Kane energy 2|p|²/m is 0.04 eV, as a mean over polarisations. The first transition at that point whose mean Kane energy is 1 eV or more lies 0.48 eV higher.", "Direct absorption that is under 1 per μm, but can still matter in a thick piece, begins at the least direct gap of 5.76 eV.", "Some polarisation reaches 1 per μm at 6.15 eV, and at 6.51 eV all of them do, a spread of 0.36 eV. The first polarisation lies nearly perpendicular to the ab plane and the last at 15° from a, 72° apart.", "Up to 13 eV, the mean ε₂, smoothed by 0.1 eV, has peaks of 2.9 at 8.8 eV and 3.1 at 12.4 eV.", "The onsets share the error of HSE06's gap. In our tests on crystals other than halides to which it gave 4 to 6 eV, HSE06 missed 14 measured band gaps by 0.4 eV on average, nearly always too narrow, and 28 edges of absorption by as much, either way.", "The remaining notes are on the crystal's structure and ground state.", "The crystal's relaxation moved far from the starting structure.", "The crystal lies 73 meV per atom above another structure of this formula, one from the Materials Project in space group R-3m."]}, "run_times": {"this_property": ["HSE06 single point with band energies (26 atoms, 12 k-points, bands at 9 k-points): 33 s on 16 vCPUs (AMD EPYC).", "r²SCAN single point with independent-particle optics (26 atoms, 36 k-points, 18-point k-mesh for the optics, 229 bands, k·p interpolation between the k-points): 1.9 min on 4 vCPUs (AMD EPYC).", "r²SCAN single point with independent-particle optics (26 atoms, 36 k-points, 1 k-point for the optics, 85 empty bands): 47 s on 4 vCPUs (AMD EPYC).", "Together these used 20 vCPU-minutes."]}}